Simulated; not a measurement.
{"formula": "SrYAgTe2Se", "space_group": "Cmcm", "property": "phonon spectrum", "method": {"name": "harmonic phonons by finite displacements in r²SCAN+rVV10", "program": "The DFT code for the forces and phonopy 4.13 for the interpolation, with our own scripts for the force constants and sums", "known_error": "In our tests of r²SCAN on insulators without moments, the highest optical frequency at Γ, without any longitudinal shift, was typically 1.3% from the measured one (91 crystals) and the entropy at 298 K 1.2% (62), with nine in ten within about 6 and 4%, but one soft polar mode was 30% too low."}, "notes": ["The force constants are from frozen waves at 6 distinct wavevectors, on a superlattice that is at least 8 Å across.", "The LO–TO splitting is from Born charges and ε∞ found by perturbation theory with r²SCAN.", "The optical frequencies at Γ are without the shift of the longitudinal modes.", "On a superlattice under 10 Å across the displacements may be off by 5% or more, since it has few of the long waves on which they rest.", "The sums over the modes are given whether or not the crystal survives to each temperature, and leave out anharmonicity and thermal expansion.", "An instability between the calculated wavevectors could be missed, as could a weak one to a uniform strain.", "The Debye temperature is that of a Debye spectrum with the same mean frequency, and can lie far from the usual one, which rests on the sound waves.", "The dispersion's lines are in the reciprocal axes of the conventional cell, and run from Γ up to the wave that doubles the primitive cell. A point with * is interpolated, which is least sure for the lowest branches, and can make a real mode imaginary. At ζ = 0 the longitudinal modes have their shift for that direction. On a superlattice under 10 Å across, a low mode with * can be off by half or more, as one was in our test of HfVGe.", "Wavevectors q are in the reciprocal axes of the conventional cell. After ≡ comes the shortest equivalent one.", "The values leave out spin–orbit coupling.", "The remaining notes are on the crystal's structure and ground state.", "r²SCAN+rVV10 puts Cu's and Ag's filled d levels too high, so such a compound's gap is typically 0.6 to 1.1 eV too narrow, and can close.", "With spin–orbit coupling a gap in r²SCAN+rVV10 is usually too narrow, so it needn't be nearer the real one than the gap without."], "structure": {"cell": {"a": 4.375, "b": 14.471, "c": 10.811}, "sites": [["Ag", "4c", 0, 0.4767, 0.25], ["Sr", "4c", 0, 0.7384, 0.25], ["Y", "4a", 0, 0, 0], ["Te", "8f", 0, 0.3539, 0.0546], ["Se", "4c", 0, 0.0815, 0.25]], "relaxed_in": "r²SCAN+rVV10", "starting_structure": "a calculated one from the Open Quantum Materials Database"}, "values": {"has_imaginary_modes": false, "highest_frequency_cm-1": 197, "optical_frequencies_at_gamma_cm-1": [48, 49, 49, 55, 59, 62, 72, 74, 74, 86, 86, 91, 91, 93, 98, 104, 107, 118, 123, 124, 125, 128, 142, 143, 144, 146, 152, 154, 161, 162, 163, 164, 175], "highest_longitudinal_frequency_at_gamma_cm-1": 197, "frequencies_at_zone_boundary_cm-1": {"q = (0, 0, 1/2)": [29, 29, 29, 29, 51, 51, 54, 54, 63, 63, 81, 81, 88, 88, 93, 93, 99, 99, 100, 100, 115, 115, 126, 126, 141, 141, 145, 145, 152, 152, 162, 162, 167, 167, 177, 177], "q = (1, 0, 0) ≡ (0, 1, 0)": [35, 41, 44, 47, 48, 50, 51, 52, 57, 65, 72, 76, 77, 86, 90, 92, 96, 99, 99, 110, 125, 125, 126, 128, 130, 134, 141, 143, 144, 148, 159, 160, 161, 163, 176, 196], "q = (1, 0, 1/2) ≡ (0, 1, 1/2)": [43, 43, 43, 43, 51, 51, 52, 52, 61, 61, 80, 80, 85, 85, 88, 88, 96, 96, 103, 103, 114, 114, 126, 126, 134, 134, 143, 143, 148, 148, 162, 162, 162, 162, 187, 187], "q = (1/2, 1/2, 0)": [51, 53, 56, 57, 57, 65, 65, 70, 74, 76, 81, 81, 84, 85, 87, 94, 98, 107, 108, 114, 119, 126, 130, 133, 136, 138, 140, 140, 142, 143, 155, 160, 165, 165, 174, 184], "q = (1/2, 1/2, 1/2)": [52, 52, 57, 57, 59, 59, 69, 69, 82, 82, 82, 82, 84, 84, 92, 92, 97, 97, 110, 110, 122, 122, 132, 132, 136, 136, 142, 142, 148, 148, 156, 156, 164, 164, 179, 179]}, "dispersion_cm-1": {"(ζ, 0, 0)": {"ζ = 0": [0, 0, 0, 48, 49, 49, 55, 59, 62, 72, 74, 74, 85, 86, 91, 92, 93, 98, 104, 107, 118, 123, 124, 125, 142, 143, 144, 146, 149, 152, 154, 161, 163, 164, 175, 194], "ζ = 1/2*": [53, 54, 55, 56, 57, 64, 65, 70, 72, 77, 81, 82, 84, 85, 85, 94, 98, 106, 108, 114, 119, 127, 129, 133, 136, 138, 139, 141, 142, 143, 155, 161, 164, 165, 174, 184], "ζ = 1": [35, 41, 44, 47, 48, 50, 51, 52, 57, 65, 72, 76, 77, 86, 90, 92, 96, 99, 99, 110, 125, 125, 126, 128, 130, 134, 141, 143, 144, 148, 159, 160, 161, 163, 176, 196]}, "(0, ζ, 0)": {"ζ = 0": [0, 0, 0, 48, 49, 49, 55, 59, 62, 72, 74, 75, 85, 86, 91, 91, 93, 104, 107, 113, 118, 123, 125, 127, 128, 143, 144, 146, 147, 152, 154, 161, 162, 163, 164, 197], "ζ = 1/2*": [21, 26, 38, 46, 50, 52, 52, 54, 57, 65, 70, 76, 79, 89, 89, 91, 98, 101, 107, 110, 120, 124, 125, 128, 129, 138, 142, 143, 145, 150, 156, 161, 162, 162, 171, 197], "ζ = 1": [35, 41, 44, 47, 48, 50, 51, 52, 57, 65, 72, 76, 77, 86, 90, 92, 96, 99, 99, 110, 125, 125, 126, 128, 130, 134, 141, 143, 144, 148, 159, 160, 161, 163, 176, 196]}, "(0, 0, ζ)": {"ζ = 0": [0, 0, 0, 48, 49, 49, 55, 59, 62, 72, 74, 74, 85, 86, 91, 91, 98, 98, 104, 107, 118, 124, 125, 128, 140, 142, 144, 146, 152, 154, 161, 161, 162, 163, 175, 184], "ζ = 1/4*": [15, 15, 28, 41, 42, 53, 55, 61, 61, 68, 76, 77, 86, 88, 89, 96, 96, 97, 103, 106, 117, 119, 125, 128, 141, 141, 145, 146, 151, 153, 161, 162, 163, 168, 173, 182], "ζ = 1/2": [29, 29, 29, 29, 51, 51, 54, 54, 63, 63, 81, 81, 88, 88, 93, 93, 99, 99, 100, 100, 115, 115, 126, 126, 141, 141, 145, 145, 152, 152, 162, 162, 167, 167, 177, 177]}}, "density_of_states": {"bin_width_cm-1": 10, "percent_of_modes": [0, 0, 1, 1, 4, 11, 6, 7, 8, 8, 7, 4, 6, 5, 12, 7, 6, 3, 2, 0]}, "mean_frequency_cm-1": 107, "mean_frequency_by_element_cm-1": {"Ag": 87, "Sr": 92, "Y": 126, "Te": 100, "Se": 136}, "debye_temperature_of_the_mean_frequency_K": 205, "widest_gap_cm-1": 0, "zero_point_energy_meV_per_atom": 19.8, "vibrational_free_energy_meV_per_atom": {"50 K": 19, "100 K": 12, "200 K": -17, "298 K": -57, "600 K": -224, "1000 K": -507}, "vibrational_entropy_J_per_K_mol_atoms": {"50 K": 7.4, "100 K": 19.0, "200 K": 34.4, "298 K": 44.0, "600 K": 61.2, "1000 K": 73.9}, "isochoric_heat_capacity_J_per_K_mol_atoms": {"50 K": 12.6, "100 K": 20.3, "200 K": 23.6, "298 K": 24.3, "600 K": 24.8, "1000 K": 24.9}, "isochoric_specific_heat_at_298_K_J_per_g_K": 0.236, "mean_on_site_force_constant_N_per_m": {"Ag": 60, "Sr": 48, "Y": 91, "Te": 85, "Se": 93}, "rms_displacement_along_one_axis_at_298_K_Å": {"Ag": 0.128, "Sr": 0.117, "Y": 0.097, "Te": 0.099, "Se": 0.1}, "rms_displacement_along_one_axis_at_0_K_Å": {"Ag": 0.047, "Sr": 0.048, "Y": 0.042, "Te": 0.039, "Se": 0.043}, "rms_displacement_by_axis_at_298_K_Å": {"Ag": {"a": 0.136, "b": 0.126, "c": 0.123}, "Sr": {"a": 0.105, "b": 0.117, "c": 0.127}, "Y": {"a": 0.09, "b": 0.101, "c": 0.098}, "Te": {"a": 0.099, "b": 0.096, "c": 0.102}, "Se": {"a": 0.098, "b": 0.105, "c": 0.096}}}, "ground_state": {"method": "r²SCAN+rVV10", "program": "dft", "energy_above_hull_meV_per_atom": 27, "magnetic_order": "none"}, "notes_on_the_results": {"notes": ["The zone's boundary is listed only where a wave doubles the cell. The softest mode there has 42% of its kinetic energy on Te, 20% on Ag, 14% on Y, 13% on Sr and 12% on Se, and moves the atoms mostly along a.", "The spectrum has no gap wider than 6 cm⁻¹."]}, "run_times": {"this_property": ["r²SCAN+rVV10 single point (12 atoms, 96 k-points): 36 s on 4 vCPUs (AMD EPYC).", "r²SCAN+rVV10 single point, 55 runs: from 15 s (12 atoms, 96 k-points) to 52 s (24 atoms, 48 k-points) on 16 vCPUs, summing to 30 min.", "r²SCAN DFPT permittivity and Born charges with their ground state (12 atoms, 40 k-points, 180-point k-mesh for the density and further k-points of its own for the field's response): 87 s on 16 vCPUs (AMD EPYC).", "phonopy, phonon spectrum and thermal properties from given force constants (12 atoms): 3 s on 4 vCPUs (AMD EPYC).", "phonopy, phonon density of states from given force constants (12 atoms): 2 s on 4 vCPUs (AMD EPYC).", "phonopy, phonon dispersion from given force constants (12 atoms): 2 s on 4 vCPUs (AMD EPYC).", "Together these used 8.4 vCPU-hours."]}}